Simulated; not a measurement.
{"formula": "Sr3AgGa", "space_group": "Cmcm", "property": "electric field gradients and quadrupole couplings", "method": {"name": "r²SCAN+rVV10", "program": "dft", "known_error": "In our tests on 74 crystals, 83 quadrupole couplings of various elements lay typically 10% from the measured ones, and within 25% four times in five, though small ones can be far off."}, "notes": ["The gradients are for atoms at rest. Vzz is the tensor's principal value of largest size. A coupling is the size of eQVzz/h, for the isotope's tabulated quadrupole moment Q (Stone, IAEA, INDC(NDS)-0833, 2021). A site's number counts its element's sites in the structure's order."], "caution": "Some of these results are doubtful; see the notes after them.", "values": {"sites": {"Sr1": {"Vzz_1e21_V_per_m2": -2.32, "asymmetry": 0.28, "isotope": "87Sr", "quadrupole_coupling_size_MHz": 17.1, "highest_NQR_line_MHz": 2.84}, "Sr2": {"Vzz_1e21_V_per_m2": 1.4, "asymmetry": 0.04, "isotope": "87Sr", "quadrupole_coupling_size_MHz": 10.3, "highest_NQR_line_MHz": 1.72}, "Sr3": {"Vzz_1e21_V_per_m2": -2.23, "asymmetry": 0.32, "isotope": "87Sr", "quadrupole_coupling_size_MHz": 16.4, "highest_NQR_line_MHz": 2.72}, "Ag": {"Vzz_1e21_V_per_m2": 1.64, "asymmetry": 0.37}, "Ga": {"Vzz_1e21_V_per_m2": -0.63, "asymmetry": 0.83, "Vzz_axis": "along b", "isotope": "69Ga", "quadrupole_coupling_size_MHz": 2.61, "highest_NQR_line_MHz": 1.45}}}, "structure": {"cell": {"a": 5.536, "b": 21.966, "c": 5.532}, "sites": [["Sr", "4c", 0, 0.0779, 0.25], ["Sr", "4c", 0, 0.2491, 0.25], ["Sr", "4c", 0, 0.4197, 0.25], ["Ag", "4c", 0, 0.6629, 0.25], ["Ga", "4c", 0, 0.841, 0.25]], "relaxed_in": "r²SCAN+rVV10", "starting_structure": "a calculated one from the Alexandria database"}, "ground_state": {"method": "r²SCAN+rVV10", "program": "dft", "energy_above_hull_meV_per_atom": 54, "magnetic_order": "none"}, "notes_on_the_results": {"notes": ["At Ga, a coarser mesh of k-points changes the gradient by 8%.", "By Löwdin's projections, Ga's p orbital along the axis of Vzz holds 0.85 electrons, and the two across it 0.79 each on average. These counts move charge from anions to cations, so they compare only between sites with like neighbours, and to about 0.03 electron. In our tests an imbalance of under 0.2 electron followed the gradient poorly.", "At Sr1, Sr2, Sr3 and Ag, a coarser mesh of k-points may change the gradient by up to a quarter, or by 0.04 × 10²¹ V/m² where it is small.", "Where the asymmetry is near 1, Vzz's sign and axis say little."]}, "run_times": {"this_property": ["r²SCAN+rVV10 single point with electric field gradients, 2 runs (10 atoms): 20 s (512 k-points) and 32 s (1,200 k-points) on 16 vCPUs (AMD EPYC).", "r²SCAN+rVV10 single point (10 atoms, 270 k-points): 18 s on 16 vCPUs (AMD EPYC).", "Together these used 19 vCPU-minutes."]}}